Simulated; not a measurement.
{"property": "adsorption energy", "adsorbate": "F", "adsorbate_name": "fluorine atom", "adsorbate_formula": "F", "surface": "bare Rh(111)", "series": ["Adsorption of single atoms on bare Rh(111), changing the element", "Adsorption of the radicals CH3, NH2, OH and F on bare Rh(111), changing the element", "Adsorption of F on the close-packed faces of bare metals, changing the metal"], "definition": "The energy of the slab with one adsorbate, less those of the relaxed clean slab and the free adsorbate, so that a negative one means binding. It has no zero-point, thermal or spin–orbit term.", "method": "Plane-wave PAW DFT, with a dipole correction and Gaussian smearing of 0.2 eV, extrapolated to none. r²SCAN+rVV10 relaxed the slabs at a cutoff of 570 eV with a shifted 2×2 mesh, and their energies are single points with a Γ-centred 3×3 mesh. rev-vdW-DF2, vdW-DF2 and RPBE each relaxed the lowest structure and its references again, with no search of its own (so a looser form may be lower in it) and with the slab scaled to its own lattice, at 510 eV (570 for vdW-DF2). The free adsorbate is in a box, at Γ with 0.01 eV of smearing. The DFT code's cutoffs are the middle of a smooth edge, and its single points have its search for lower electronic states. The slab's runs have no spin, though r²SCAN+rVV10 would lower the clean one's free energy at this smearing by 0.10 eV by making it magnetic, which is probably an artefact.", "slab": "The slab was cut from the bulk crystal, with 4 atomic layers. The lowest 2 are held at the bulk's places. Its cell has 64 Rh, and one adsorbate on one side, which is 1.01 per nm².", "search": "The learned potential PET-MAD with D3 and another learned potential proposed poses from 128 starts and 8 further moves. DFT took a few steps in 4 trials, and went on to relax 3. The search didn't look for reactions with the surface or for sites beneath it, which may lie lower. Starts were put in contact, so a barrier may lie between the gas and a structure here.", "known_errors": "Against 21 measured energies of atoms, CH₃, CO and NO on late transition metals, most at a higher coverage than ours, r²SCAN+rVV10 failed our check. It missed them by 0.55 eV on average (23% of their mean), always binding too strongly, and changes between like cases by 0.14 eV (38%). The other methods' errors in the energies were 20% in rev-vdW-DF2, 8% in vdW-DF2 and 8% in RPBE. For CO and NO alone r²SCAN+rVV10's error was 51%, and it put CO on another site on 4 of 5 metals where it is measured on top. None of those adsorbates had F. Against the RPA on its own structures, on Cu, Ru, Mo and TiN, r²SCAN+rVV10 bound molecules more strongly by 0.42 eV on average (44%, in 38 cases), and atoms and radicals by 0.45 eV (12%, in 17). rev-vdW-DF2 did so by 21% and 13%. In 70 random cases, two searches that were at least as thorough as this one differed by over 0.05 eV in five (by up to 1.2 eV, or about 50%), and in a sixth only one of them found a minimum with the molecule whole. So a lower structure is missed in a few per cent or more. In 25 cases, 1.3 to 2 times the area moved the energy by 0.02 eV on average (1%), and 0.19 at most. On ten metallic faces two more held layers moved CO's and O's energies by 0.06 eV on average (2%), and by 0.13 at most.", "adsorption_energy_eV": {"r²SCAN+rVV10": -3.74, "rev-vdW-DF2": -3.79, "vdW-DF2": -3.57, "RPBE": -3.3}, "the_same_from_half_of_F2_eV": {"r²SCAN+rVV10": -2.88, "rev-vdW-DF2": -2.61, "vdW-DF2": -2.66, "RPBE": -2.32}, "in_r²SCAN+rVV10": {"geometry": {"about": "A bond here is a distance within 0.4 Å of the sum of two covalent radii, or 0.3 Å with H.", "binding": "It is bonded to 3 Rh of the surface, in a hollow with no atom of the next layer beneath it.", "bonds_to_the_surface": {"adsorbate F to surface Rh": {"ang": [2.21, 2.22, 2.22], "bond_index_ICOBI": [0.16, 0.15, 0.15]}}, "height_of_its_lowest_F_over_the_outermost_Rh_ang": 1.57, "largest_move_in_the_slab_but_for_H_ang": {"Rh": 0.04}, "shortest_distance_to_its_periodic_images_ang": 10.71}, "parts_of_the_energy_eV": {"straining_the_slab": 0.09, "joining_the_two_in_those_shapes": -3.83}, "rVV10's_term_within_the_whole_eV": -0.1, "bader_charges_e": {"net_on_the_adsorbate's_atoms": -0.64, "at_its_closest_bonds_before_and_after": {"surface Rh": [-0.06, 0.13]}}, "work_function_clean_and_covered_eV": [5.23, 5.39], "d_band_centre_of_the_clean_site_from_the_fermi_level_eV": {"Rh": -1.91}, "moments_muB": {"free_adsorbate": 1.0, "clean_slab": 0.0, "slab_with_the_adsorbate": 0.0, "of_which_on_the_adsorbate_by_hirshfeld": 0.0}, "vibrations": {"about": "Harmonic and unscaled. The slab is fixed but for atoms bonded to the adsorbate (unless 6.5 or more times as heavy as their partner), so some modes are partly the slab's. The zero-point change is with all of it fixed. The adsorbed list has only modes with over 12% of their kinetic energy on the adsorbate. Modes against the surface are rough, and those under 100 cm⁻¹ aren't listed.", "adsorbed_per_cm": [364], "change_of_zero_point_energy_on_adsorption_eV": 0.04}, "other_relaxed_structures": [{"binding": "It is bonded to 1 Rh of the surface.", "closest_bonds": ["adsorbate F to surface Rh, 1.93 Å"], "energy_from_the_same_zero_eV": -3.53}], "structure": {"about": "In Å, from the slab's nearest atom, with z along the outward normal.", "cell_ang": [[10.714, 0.0, 0.0], [-5.357, 9.279, 0.0], [0.0, 0.0, 23.0]], "adsorbate": ["F 1.36 -0.79 1.56"], "nearest_atoms_of_the_slab": ["Rh 0.00 0.00 0.00", "Rh 1.37 -2.37 0.00", "Rh 2.74 0.00 0.00", "Rh -1.33 -2.35 -0.02", "Rh 1.37 2.33 -0.02", "Rh 4.08 -2.35 -0.02", "Rh 0.04 -1.57 -2.18", "Rh 1.38 0.75 -2.18", "Rh 2.71 -1.57 -2.18", "Rh -2.66 -0.02 -0.02"]}}, "as_the_other_functionals_relaxed_it": {"rev-vdW-DF2": {"lattice_longer_by_percent": 0.6, "bond_from_its_F_to_Rh_ang": 2.23}, "vdW-DF2": {"lattice_longer_by_percent": 4.3, "bond_from_its_F_to_Rh_ang": 2.28}, "RPBE": {"lattice_longer_by_percent": 1.7, "bond_from_its_F_to_Rh_ang": 2.28}}, "orbital_levels_from_the_vacuum_eV": {"about": "An empty level within 1.2 eV of the vacuum is left out.", "r²SCAN+rVV10": {"free_adsorbate": {"highest_filled": -10.74, "lowest_empty": -8.07}}}, "runs_below": "They are those on the slab with its adsorbate, and any that ran out of memory. The references' had like inputs, and are left out with their warnings. The first steps were stopped after six on purpose, which the DFT code can call a failure.", "run_times": ["relaxations with a learned potential, and not DFT (65 atoms): 6 s on one shared H100.", "search for poses with the learned potential PET-MAD-S 1.6.0 and D3 (65 atoms): 202 s on 16 vCPUs (Intel Xeon).", "r²SCAN+rVV10 first steps from several poses in the DFT code (65 atoms): 397 s on 8 vCPUs (AMD EPYC).", "r²SCAN+rVV10 relaxation, 2 runs (65 atoms): 55 to 108 s each on 8 vCPUs (AMD EPYC).", "r²SCAN+rVV10 forces at displaced structures, for vibrations, in the DFT code (65 atoms): 983 s on 8 vCPUs (AMD EPYC).", "r²SCAN+rVV10 single point, 2 runs (65 atoms): 229 to 476 s each on 8 vCPUs (AMD EPYC).", "rev-vdW-DF2 relaxation (65 atoms): 46 s on 8 vCPUs (AMD EPYC).", "rev-vdW-DF2 single point (65 atoms): 54 s on 8 vCPUs (AMD EPYC).", "vdW-DF2 relaxation (65 atoms): 63 s on 8 vCPUs (AMD EPYC).", "vdW-DF2 single point (65 atoms): 55 s on 8 vCPUs (AMD EPYC).", "RPBE relaxation (65 atoms): 52 s on 8 vCPUs (AMD EPYC).", "RPBE single point (65 atoms): 51 s on 8 vCPUs (AMD EPYC)."]}